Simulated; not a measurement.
{"formula": "CsBaFe2Br8", "space_group": "P1", "property": "electric field gradients and quadrupole couplings", "method": {"name": "r²SCAN+U+rVV10 (U = 2.5 eV on Fe)", "program": "dft", "known_error": "In our tests on 74 crystals, none a known magnet or with a U, 83 quadrupole couplings lay typically 10% from the measured ones, but small ones can be far off, and in four salts with nearly degenerate d orbitals Fe's Mössbauer splittings were mostly 1.6 to 3 times too large."}, "notes": ["The gradients are for atoms at rest. Vzz is the tensor's principal value of largest size. A coupling is the size of eQVzz/h, for the isotope's tabulated quadrupole moment Q (Stone, IAEA, INDC(NDS)-0833, 2021). A site's number counts its element's sites in the structure's order.", "The gradients are those of the magnetic state, whose order, uneven filling of the orbitals or slight distortion can give a site a gradient or an asymmetry that the structure's symmetry forbids. Where it makes a site's atoms differ, the largest is given. An NQR line leaves out the hyperfine field of that order, which would split it.", "The remaining notes are on the crystal's structure and ground state.", "In our tests on five chlorides and bromides, the gap in r²SCAN with a U was up to 1.5 eV too narrow.", "r²SCAN+U+rVV10 can choose the wrong magnetic order, or give one to a crystal that really has none.", "With a U, an order of the d orbitals can distort a crystal far more than it really does."], "caution": "Some of these results are doubtful; see the notes after them.", "structure": {"cell": {"a": 6.345, "b": 6.465, "c": 11.736, "alpha": 84.94, "beta": 85.96, "gamma": 64.27}, "sites": [["Cs", "1a", 0, 0, 0], ["Ba", "1a", 0.1083, 0.8616, 0.5348], ["Fe", "1a", 0.4021, 0.3831, 0.2754], ["Fe", "1a", 0.6124, 0.6093, 0.7717], ["Br", "1a", 0.1263, 0.3836, 0.4239], ["Br", "1a", 0.2401, 0.5691, 0.7718], ["Br", "1a", 0.2753, 0.3626, 0.0978], ["Br", "1a", 0.4341, 0.7306, 0.2887], ["Br", "1a", 0.5913, 0.8789, 0.6025], ["Br", "1a", 0.6396, 0.7046, 0.9627], ["Br", "1a", 0.7774, 0.076, 0.3011], ["Br", "1a", 0.9118, 0.237, 0.7154]], "relaxed_in": "r²SCAN+U+rVV10 (U = 2.5 eV on Fe)", "starting_structure": "a calculated one from the Alexandria database"}, "values": {"sites": {"Cs": {"Vzz_1e21_V_per_m2": -1.43, "asymmetry": 0.78, "isotope": "133Cs", "quadrupole_coupling_size_MHz": 0.118, "highest_NQR_line_MHz": 0.024}, "Ba": {"Vzz_1e21_V_per_m2": 4.89, "asymmetry": 0.62, "isotope": "137Ba", "quadrupole_coupling_size_MHz": 27.9, "highest_NQR_line_MHz": 14.8}, "Fe1": {"Vzz_1e21_V_per_m2": -2.32, "asymmetry": 0.58}, "Fe2": {"Vzz_1e21_V_per_m2": 17.6, "asymmetry": 0.39}, "Br1": {"Vzz_1e21_V_per_m2": 20.3, "asymmetry": 0.5, "Vzz_axis": "towards a neighbouring Fe", "isotope": "79Br", "quadrupole_coupling_size_MHz": 151, "highest_NQR_line_MHz": 78.7}, "Br2": {"Vzz_1e21_V_per_m2": 14.1, "asymmetry": 0.61, "Vzz_axis": "towards a neighbouring Fe", "isotope": "79Br", "quadrupole_coupling_size_MHz": 105, "highest_NQR_line_MHz": 55.9}, "Br3": {"Vzz_1e21_V_per_m2": 21.1, "asymmetry": 0.05, "Vzz_axis": "towards a neighbouring Fe", "isotope": "79Br", "quadrupole_coupling_size_MHz": 158, "highest_NQR_line_MHz": 78.9}, "Br4": {"Vzz_1e21_V_per_m2": 20.6, "asymmetry": 0.24, "Vzz_axis": "towards a neighbouring Fe", "isotope": "79Br", "quadrupole_coupling_size_MHz": 154, "highest_NQR_line_MHz": 77.7}, "Br5": {"Vzz_1e21_V_per_m2": 12.9, "asymmetry": 0.86, "Vzz_axis": "towards a neighbouring Fe", "isotope": "79Br", "quadrupole_coupling_size_MHz": 96.4, "highest_NQR_line_MHz": 53.7}, "Br6": {"Vzz_1e21_V_per_m2": 17.1, "asymmetry": 0.16, "Vzz_axis": "towards a neighbouring Fe", "isotope": "79Br", "quadrupole_coupling_size_MHz": 128, "highest_NQR_line_MHz": 64.1}, "Br7": {"Vzz_1e21_V_per_m2": 22.2, "asymmetry": 0.24, "Vzz_axis": "towards a neighbouring Fe", "isotope": "79Br", "quadrupole_coupling_size_MHz": 166, "highest_NQR_line_MHz": 83.6}, "Br8": {"Vzz_1e21_V_per_m2": 18.0, "asymmetry": 0.48, "Vzz_axis": "towards a neighbouring Fe", "isotope": "79Br", "quadrupole_coupling_size_MHz": 134, "highest_NQR_line_MHz": 69.7}}}, "ground_state": {"method": "r²SCAN+U+rVV10", "program": "dft", "energy_above_hull_meV_per_atom": 66, "magnetic_order": "antiferromagnetic", "kind_of_order_is_decided_in_this_method": false}, "notes_on_the_results": {"notes": ["By Löwdin's projections, Br3's p orbital along the axis of Vzz holds 1.69 electrons, and the two across it 1.86 each on average; Br4's p orbital along the axis of Vzz holds 1.71 electrons, and the two across it 1.86 each on average; Br7's p orbital along the axis of Vzz holds 1.71 electrons, and the two across it 1.87 each on average. These counts move charge from anions to cations, so they compare only between sites with like neighbours, and to about 0.03 electron. In our tests an imbalance of under 0.2 electron followed the gradient poorly.", "Where the asymmetry is near 1, Vzz's sign and axis say little.", "The remaining notes are on the crystal's structure and ground state.", "The crystal's relaxation began in space group C2/m with 12 atoms in the primitive cell, and didn't keep that symmetry.", "The magnetic order is undecided, since the lowest states are too close to rank with confidence.", "The electrons with a U may settle in several states, and this is the lowest that a search found in this cell."]}, "run_times": {"this_property": ["r²SCAN+U+rVV10 single point with electric field gradients (24 atoms, 64 k-points, spin-polarised): 5.0 min on 16 vCPUs (Intel Xeon).", "r²SCAN+U+rVV10 single point (24 atoms, 64 k-points, spin-polarised): 7.2 min on 16 vCPUs (Intel Xeon).", "Together these used 3.3 vCPU-hours."]}}